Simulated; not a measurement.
{"formula": "BaUTiO6", "space_group": "P2_1/c", "property": "relaxed structure and formation energy", "method": {"name": "r²SCAN", "program": "dft", "known_error": "On compounds of Pa to Cm in our tests, with or without rVV10, it missed over 50 measured formation enthalpies by 0.07 to 0.08 eV per atom and 147 volumes by 2.2% on average. Its competing phases and elements may have used any of our builds. Put on one zero, their energies agreed within 0.13 meV per atom in nine of ten, but about one magnetic run in fifty ended in another state."}, "notes": ["The values with spin–orbit coupling rest on a further run, with no atom moved. All the others leave it out. With Pa to Cm we haven't tested the coupling's effect on the formation energy against measurement, and it can differ much between functionals and between programs.", "The hull is built from a list of measured and predicted phases of these elements, in the same method. Most of those were relaxed by a learned potential and then loosely by DFT, which in a few left the potential's cell as it was.", "In our tests the cohesive energies of 22 transition metals missed by 0.4 eV per atom on average, and a compound carries its elements' errors in proportion.", "In our tests the cohesive energies of Th to Cm missed by up to 1 eV per atom.", "A label such as O1 counts that element's sites, in the structure's order.", "The formation energy is relative to bcc Ba, α-U, ω-Ti (lower in r²SCAN than its usual form) and O₂ molecules.", "Our list of phases has no other structure of this formula, so none was compared.", "Uranium has no stable isotope, so this crystal is radioactive.", "Where empty 5f levels set the gap, that in r²SCAN can be far narrower than a hybrid functional's, and we haven't tested it against measurement.", "With spin–orbit coupling a gap in r²SCAN is usually too narrow, so it needn't be nearer the real one than the gap without."], "caution": "Some of these results are doubtful; see the notes after them.", "values": {"formation_energy_eV_per_atom": -3.411, "energy_above_hull_meV_per_atom": 0, "cohesive_energy_eV_per_atom": 6.66, "band_gap_eV": 2.31, "gap_is_direct": false, "least_direct_gap_eV": 2.32, "density_g_per_cm3": 6.19, "volume_Å3_per_atom": 15.47, "magnetic_order": "none", "formation_energy_with_spin_orbit_eV_per_atom": -3.43, "band_gap_with_spin_orbit_eV": 1.99, "least_direct_gap_with_spin_orbit_eV": 2.03, "dimensions_of_bonding": 3, "is_polar": false, "nearest_neighbours_Å": {"Ti–O": 1.71, "U–O": 1.85, "Ba–O": 2.67}, "neighbours": {"Ba": "10 O at 2.67 to 3.45 Å [1 more O at 3.57 Å]", "U": "7 O (2 at 1.85 to 1.86 and 5 at 2.28 to 2.41 Å, the nearest two 177° apart)", "Ti": "5 O (1 at 1.71 and 4 at 1.92 to 1.98 Å) [TiO₅ square pyramid]", "O1": "1 Ti at 1.71 Å and 2 Ba at 2.67 and 3.04 Å", "O2": "1 U at 1.85 Å and 3 Ba (2 at 3.08 and 1 at 3.45 Å)", "O3": "1 U at 1.86 Å and 2 Ba at 2.76 and 2.79 Å", "O4 and O6": "1 Ti at 1.92 to 1.93 Å, 2 U at 2.28 to 2.41 Å and 1 Ba at 2.95 to 3.13 Å", "O5": "2 Ti at 1.97 and 1.98 Å (101° apart), 1 U at 2.28 Å and 1 Ba at 2.87 Å"}, "shortest_distances_of_other_pairs_Å": {"Ti–Ti": 3.05, "U–Ti": 3.33, "Ba–Ti": 3.7, "U–U": 3.75}, "lowest_mixture_of_other_formulas": [{"formula": "BaUO4", "space_group": "Pbcm", "share_of_atoms": 0.667, "formation_energy_eV_per_atom": -3.444, "structure_is_from": "the Materials Project"}, {"formula": "TiO2", "space_group": "I4_1/amd", "share_of_atoms": 0.333, "formation_energy_eV_per_atom": -3.326, "structure_is_from": "the Materials Project"}], "energy_above_that_mixture_meV_per_atom": -6}, "measured": ["Measured at an unlisted temperature: a = 6.446 Å, b = 8.600 Å, c = 10.253 Å and β = 104.06° (Wallwork et al., The Canadian Mineralogist, 2006; COD 9004980). The relaxed volume is 1.0% larger. In the measured cell, the relaxed fractional coordinates put every atom within 0.06 Å of its measured place.", "Measured: volume 15.32 Å³/atom (diffraction)."], "structure": {"cell": {"a": 6.489, "b": 8.605, "c": 10.25, "beta": 103.37}, "sites": [["Ba", "4e", 0.0374, 0.2335, 0.3418], ["U", "4e", 0.4764, 0.0178, 0.178], ["Ti", "4e", 0.3857, 0.6515, 0.951], ["O", "4e", 0.1214, 0.6613, 0.9475], ["O", "4e", 0.1861, 0.0418, 0.1271], ["O", "4e", 0.2332, 0.0099, 0.7635], ["O", "4e", 0.4169, 0.7151, 0.7774], ["O", "4e", 0.4266, 0.0612, 0.3875], ["O", "4e", 0.4903, 0.1509, 0.9868]], "relaxed_in": "r²SCAN", "before_relaxation": {"source": "a measured one from the Crystallography Open Database", "space_group": "P2_1/c", "cell": {"a": 6.446, "b": 8.6, "c": 10.253, "beta": 104.06}, "sites": [["Ba", "4e", 0.0421, 0.2339, 0.3471], ["U", "4e", 0.4765, 0.0195, 0.1775], ["Ti", "4e", 0.3896, 0.6506, 0.9506], ["O", "4e", 0.1195, 0.6582, 0.9437], ["O", "4e", 0.187, 0.0466, 0.124], ["O", "4e", 0.2388, 0.0099, 0.7607], ["O", "4e", 0.4204, 0.7144, 0.7776], ["O", "4e", 0.4298, 0.0618, 0.3892], ["O", "4e", 0.4959, 0.1523, 0.9873]]}}, "notes_on_the_results": {"notes": ["DFT reaches this structure both by itself and after a learned potential has taken the relaxation's first steps. No distortion of lower symmetry was looked for, except any that an order of spins or orbitals brings, so the crystal may be unstable against one.", "Through its 10 O, Ba shares edges with 5 Ba, 5 U and 2 Ti, and corners with 2 Ti. Through its 7 O, U shares edges with 5 Ba, 1 U and 2 Ti, and corners with 2 U and 2 Ti. Through its 5 O, Ti shares edges with 2 Ba, 2 U and 1 Ti, and corners with 2 Ba and 2 U.", "The TiO₂ in the mixture lies 14 meV per atom below its usual form, which is in space group P4_2/mnm (COD 9001681).", "The relaxed crystal is itself among the listed phases, one from the Materials Project, and the Materials Project or the COD lists a sample in its space group.", "No moments survive from a start with parallel spins.", "The band gap is indirect, from Γ to a point near k = (0.47, 0.08, −0.31). The least direct gap lies at Γ. Here k is in the reciprocal axes of the conventional cell.", "Its band edges weren't searched for again with spin–orbit coupling, so its gap with that may be too wide."]}, "run_times": {"relaxation_and_ground_state": ["The learned potential PET-OMat, first guess at the structure, which DFT may not use (36 atoms): 9 s on 4 vCPUs (Intel Xeon).", "r²SCAN single point, 3 runs (36 atoms): from 21 s (24 k-points, spin-polarised) to 22 s (72 k-points) on 16 vCPUs (AMD EPYC), summing to 64 s.", "r²SCAN single point (36 atoms, 12 k-points): 22 s on 4 vCPUs (AMD EPYC).", "r²SCAN relaxation, 2 runs (36 atoms): 63 s (12 k-points, 8 steps) and 2.2 min (24 k-points, 11 steps) on 16 vCPUs (AMD EPYC).", "r²SCAN single point with band energies, 2 runs (36 atoms, 24 k-points): 18 s (bands at 22 k-points) and 27 s (bands at 54 k-points) on 16 vCPUs (AMD EPYC).", "r²SCAN+SOC single point with band energies (36 atoms, 12 k-points, bands at 15 k-points): 35 s on 16 vCPUs (AMD EPYC).", "Together these used 93 vCPU-minutes."]}}